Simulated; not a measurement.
{"formula": "In2Ga3Bi", "space_group": "C2/m", "property": "plasma frequency and Fermi velocity", "method": {"name": "r²SCAN", "program": "The DFT code and BoltzTraP2 26.3.1", "known_error": "In our tests on 28 metals, its plasma frequencies missed the measured ones by 13% in the median and were mostly too high, most of all in the magnets Fe and FeSn, at 1.7 and 2.6 times the measured."}, "notes": ["BoltzTraP2 interpolated the bands from 3989 irreducible k-points. The sums over the Fermi surface are at 300 K, without spin–orbit coupling. The plasma frequency is Drude's, unscreened. All electrons are taken to have one mean free path λ, which isn't calculated. Correlations that make electrons heavier are left out."], "caution": "The crystal's structure or ground state is in some doubt; see the notes after the results.", "structure": {"cell": {"a": 15.95, "b": 4.351, "c": 10.696, "beta": 124.11}, "sites": [["In", "4i", 0.0227, 0, 0.3769], ["In", "4i", 0.3376, 0, 0.6725], ["Ga", "4i", 0.1245, 0, -0.0625], ["Ga", "4i", 0.2606, 0, 0.8854], ["Ga", "4i", 0.4627, 0, 0.0763], ["Bi", "4i", 0.3129, 0, 0.3545]], "relaxed_in": "r²SCAN", "starting_structure": "a calculated one from the Alexandria database"}, "values": {"plasma_frequency_eV": 4.37, "rms_fermi_velocity_1e5_m_per_s": 6.99, "resistivity_times_mean_free_path_1e-16_ohm_m2": 19.4, "lowest_plasma_frequency_eV": 3.27, "highest_plasma_frequency_eV": 5.13, "resistivity_times_mean_free_path_along_best_axis_1e-16_ohm_m2": 15.0, "resistivity_times_mean_free_path_along_worst_axis_1e-16_ohm_m2": 32.1}, "ground_state": {"method": "r²SCAN", "program": "dft", "energy_above_hull_meV_per_atom": 112, "magnetic_order": "none"}, "notes_on_the_results": {"notes": ["The plasma frequency is 5.13 eV at 15° from the normal to the ab plane, 4.52 along b and 3.27 at 15° from a, with a root mean square of 4.37. On their own k-mesh, these sums have 0.38 states per eV and atom at the Fermi level.", "The resistivity times λ is 15.0 × 10⁻¹⁶ Ω m² at 16° from the normal to the ab plane, 17.7 along b and 32.1 at 16° from a, with a harmonic mean of 19.4.", "The remaining notes are on the crystal's structure and ground state.", "The crystal's relaxation moved far from the starting structure."]}, "run_times": {"this_property": ["r²SCAN single point with band energies, 10 runs (12 atoms, 160 k-points): from 13 s (bands at 85 k-points) to 77 s (bands at 1,995 k-points) on 16 vCPUs (AMD EPYC), summing to 6.0 min.", "BoltzTraP2, band interpolation and Boltzmann transport, 4 runs (12 atoms): from 4 s (8 bands, 85 irreducible k-points) to 13 s (9 bands, 1,440 irreducible k-points) on 4 vCPUs (Intel Xeon), summing to 29 s.", "BoltzTraP2, band interpolation and Boltzmann transport (12 atoms, 9 bands, 3,989 irreducible k-points): 41 s on 32 vCPUs (Intel Xeon).", "Together these used 2.0 vCPU-hours."]}}